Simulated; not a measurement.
{"reaction": "[Cd(NH2)2]2 → 2 Cd(NH2)2", "what": "Splitting the dimer of diamidocadmium, in the gas", "ligands": {"NH2": "amido"}, "about": "Each species is calculated as one uncharged molecule in vacuum, in its lowest form found, whatever its form in a real solid, liquid or vapour. Molecules are chosen to fill series, and some have never been made.", "series": ["Splitting the dimer of M(NH2)2, in the gas", "Splitting the dimer of CdZ2, in the gas"], "method": {"program": "The DFT code, in Gaussian basis sets, with all electrons and scalar relativity (X2C).", "structures": "Shapes, conformers and spins were searched with the learned potential OrbMol-v2. The lowest few of each spin were then relaxed in PBE0-D3(BJ), which also gave the harmonic vibrations. That used x2c-TZVPPall on C and H, and the energies' basis on other atoms.", "energies": "Single points on those structures, each with a search for lower electronic states, in x2c-TZVPPall (quadruple zeta from K on) with added diffuse functions, and with no counterpoise correction. Open shells are unrestricted, and so is a singlet where that lowers it. Each species has the spin that is lowest in ωB97M-V, which is the main method. ωB97M(2) is a double hybrid.", "CCSD(T)": "On restricted Hartree–Fock orbitals, in x2c-TZVPPall, plus MP2's change on going to x2c-QZVPPall with added diffuse functions. Hf to Hg instead have cc-pwCVTZ-PP and cc-pwCVQZ-PP, with core potentials. The valence is correlated, with any shells just under it, and the rest is frozen. It isn't extrapolated to a complete basis.", "thermal_terms": "An ideal gas at 1 bar, of rigid rotors with PBE0-D3(BJ)'s unscaled harmonic vibrations. The entropy of modes under about 100 cm⁻¹ is damped by Grimme's formula. Only one conformer counts, so entropies and free energies of floppy molecules are rough. All the methods share these terms, and the spin–orbit shift.", "charges_and_bond_orders": "Intrinsic charges and spin populations come from the DFT code's own form of intrinsic atomic orbitals, and bond orders are Wiberg–Mayer indices in similar orbitals.", "spin_orbit_coupling": "Its shift is that of self-consistent two-component PBE0, in a triple-zeta basis with spin–orbit core potentials on heavy atoms. A light degenerate radical has its first-order lowering instead, and a free F, Cl or Br atom has its hydride's shift plus that lowering (an atom's from the DFT code's built-in PBE atom)."}, "check_against_measurements": "This reaction counts as unchecked, as the check had too few cases like it. On 20 measured enthalpies of splitting dimers (halides of Li, Na, K, Al, Ga, In, Sn and Fe, and Al2Me6), ωB97M-V is off by a mean of 5 kJ/mol (3.1%), and passes the marks that were set beforehand.", "check_of_the_search": "Of 139 random reactions that were searched again, with 2.5 times the effort and other random starts, 0 of 263 species and 2 of 32 saddles came out over 4 kJ/mol lower. The largest fall in a barrier was 41 kJ/mol (13%). The reaction enthalpies moved by a mean of 0.1 kJ/mol (0.04%). That leaves out 1 whose repeat hadn't ended.", "products_less_reactants": {"enthalpy_at_298_K_kJ_per_mol": {"ωB97M-V": 127.1, "PBE0-D3(BJ)": 117.9, "r²SCAN-D4": 118.3, "ωB97M(2)": 126.1, "CCSD(T)": 123.0}, "agreement": "The 5 values agree on its sign. They span 9 kJ/mol, or 7% of ωB97M-V's.", "its_parts_kJ_per_mol": {"ωB97M-V electronic energy": 133.4, "spin–orbit shift": -0.2, "PBE0-D3(BJ) zero-point energy": -7.1, "heating to 298 K": 1.0}, "PBE0-D3(BJ)_entropy_at_298_K_J_per_mol_K": 174, "ωB97M-V_Gibbs_energy_at_1_bar_kJ_per_mol": {"298 K": 75, "500 K": 38, "700 K": 0}, "D3(BJ)_dispersion's_part_of_PBE0's_value_kJ_per_mol": 12.3}, "ceilings_on_the_rate": {"method": "A rough ceiling, as no path was searched: the equilibrium constant, times the rate at which the two products would rejoin if every collision of hard spheres 5 Å across did so, and at most kT/h. A barrier to rejoining, a change of spin or the need to line up makes the real rate lower, perhaps by powers of ten. It's the forward rate alone, in the high-pressure limit, so a small molecule at a reactor's pressure can be far slower, and a surface far faster. The rates aren't checked against measurements, and an error of 10 kJ/mol changes one 8-fold at 300 °C. The methods share their entropies, whose error can be tenfold too, and isn't in the spread.", "200 °C": {"log10_of_the_rate_per_s": {"ωB97M-V": 4.6, "PBE0-D3(BJ)": 5.7, "r²SCAN-D4": 5.6, "ωB97M(2)": 4.8, "CCSD(T)": 5.1}, "spread_across_methods_in_powers_of_ten": 1.0, "in_ωB97M-V": {"set_by": "the products' parting", "ΔH_kJ_per_mol": 125, "log10_of_the_prefactor_of_exp(−ΔH/RT)_per_s": 18.4}}, "300 °C": {"log10_of_the_rate_per_s": {"ωB97M-V": 7.1, "PBE0-D3(BJ)": 8.0, "r²SCAN-D4": 7.9, "ωB97M(2)": 7.2, "CCSD(T)": 7.5}, "spread_across_methods_in_powers_of_ten": 0.8, "in_ωB97M-V": {"set_by": "the products' parting", "ΔH_kJ_per_mol": 123, "log10_of_the_prefactor_of_exp(−ΔH/RT)_per_s": 18.4}}, "400 °C": {"log10_of_the_rate_per_s": {"ωB97M-V": 8.9, "PBE0-D3(BJ)": 9.6, "r²SCAN-D4": 9.5, "ωB97M(2)": 8.9, "CCSD(T)": 9.2}, "spread_across_methods_in_powers_of_ten": 0.7, "in_ωB97M-V": {"set_by": "the products' parting", "ΔH_kJ_per_mol": 122, "log10_of_the_prefactor_of_exp(−ΔH/RT)_per_s": 18.3}}}, "species": [{"species": "[Cd(NH2)2]2", "name": "diamidocadmium dimer", "formula": "H8Cd2N4", "spin": "singlet", "starts_relaxed": {"by the learned potential": 56, "by DFT, until clearly higher": 1}, "in_PBE0-D3(BJ)": {"bonds_to_the_centre": [{"ligand": "NH2", "count": 2, "binds": "bridging", "distances_Å": {"Cd–N": [2.223, 2.225]}, "sum_of_those_bonds'_orders": 0.58, "ligand's_intrinsic_charge_e": -0.68}, {"ligand": "NH2", "count": 2, "distances_Å": {"Cd–N": 2.042}, "bond_order": 0.58, "relaxed_force_constant_N_per_m": 212, "ligand's_intrinsic_charge_e": -0.66}], "angles_degrees": {"N–Cd–N": [84, 137, 138]}, "distance_between_the_centres_Å": 3.307, "bond_order_between_the_centres": 0.0, "centre's_charge_e": {"intrinsic": 1.34, "Bader": 1.04}, "dipole_moment_D": 0.14, "highest_filled_level_eV": -6.2, "orbital_gap_eV": 5.01, "zero_point_energy_kJ_per_mol": 266.8, "entropy_at_298_K_J_per_mol_K": 446, "strongest_harmonic_infrared_bands_[cm⁻¹,km/mol]": [[345, 78], [479, 188], [492, 117], [566, 83], [742, 158]], "atoms_Å": "Cd 0.000 0.000 0.000; N 1.896 -0.511 -1.047; H 1.892 -1.406 -1.522; H 2.700 -0.555 -0.432; N -1.059 -0.676 1.610; H -2.041 -0.430 1.598; H -1.016 -1.678 1.740; Cd 1.888 1.243 -2.414; N 0.025 1.784 -1.327; H -0.790 1.881 -1.923; H 0.075 2.664 -0.826; N 2.886 1.864 -4.083; H 3.866 1.612 -4.104; H 2.842 2.861 -4.247"}}, {"species": "Cd(NH2)2", "name": "diamidocadmium", "formula": "H4CdN2", "spin": "singlet", "starts_relaxed": {"by the learned potential": 32, "by DFT, until clearly higher": 3}, "in_PBE0-D3(BJ)": {"bonds_to_the_centre": [{"ligand": "NH2", "count": 2, "distances_Å": {"Cd–N": 2.005}, "bond_order": 0.58, "relaxed_force_constant_N_per_m": 245, "ligand's_intrinsic_charge_e": -0.63}], "angles_degrees": {"N–Cd–N": [173]}, "centre's_charge_e": {"intrinsic": 1.26, "Bader": 0.98}, "dipole_moment_D": 1.48, "highest_filled_level_eV": -6.75, "orbital_gap_eV": 5.84, "zero_point_energy_kJ_per_mol": 129.8, "entropy_at_298_K_J_per_mol_K": 310, "strongest_harmonic_infrared_bands_[cm⁻¹,km/mol]": [[495, 32], [538, 142], [586, 39], [630, 58], [786, 31]], "atoms_Å": "Cd 0.000 0.000 0.000; N 1.826 -0.807 0.189; H 2.486 -0.204 0.664; H 1.828 -1.685 0.693; N -1.865 0.648 -0.350; H -1.956 1.162 -1.218; H -2.225 1.252 0.378"}}], "notes_on_the_results": {"remarks": ["The dimer is bridged by 2 NH2."]}, "run_times": ["search over shapes, conformers and spins, with the learned potential OrbMol-v2, 2 runs (7 to 14 atoms): 49 to 164 s each on 4 vCPUs (AMD EPYC).", "PBE0-D3(BJ) relaxations and vibrations, in the DFT code (14 atoms): 204 s on 8 vCPUs (AMD EPYC).", "single points in four functionals, with PBE0's charges and bond orders, in the DFT code (14 atoms): 113 s on 8 vCPUs (AMD EPYC).", "PBE0-D3(BJ) relaxations and vibrations, in the DFT code (7 atoms): 199 s on 4 vCPUs (AMD EPYC).", "single points in four functionals, with PBE0's charges and bond orders, in the DFT code (7 atoms): 59 s on 4 vCPUs (AMD EPYC).", "PBE0 single points without and with spin–orbit coupling, in the DFT code, 2 runs (7 to 14 atoms): 8 to 11 s each on 4 vCPUs (AMD EPYC).", "CCSD(T) in a triple-zeta basis, and MP2 in a quadruple-zeta one, in the DFT code (14 atoms): 379 s on 16 vCPUs (AMD EPYC).", "CCSD(T) in a triple-zeta basis, and MP2 in a quadruple-zeta one, in the DFT code (7 atoms): 22 s on 8 vCPUs (AMD EPYC)."]}